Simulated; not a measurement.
{"formula": "Zr2CoRu", "space_group": "Fm-3m", "property": "plasma frequency and Fermi velocity", "method": {"name": "r²SCAN", "program": "The DFT code and BoltzTraP2 26.3.1", "known_error": "In our tests on 28 metals, its plasma frequencies missed the measured ones by 13% in the median and were mostly too high, most of all in the magnets Fe and FeSn, at 1.7 and 2.6 times the measured."}, "notes": ["BoltzTraP2 interpolated the bands from 12341 irreducible k-points. The sums over the Fermi surface are at 300 K, without spin–orbit coupling. The plasma frequency is Drude's, unscreened. All electrons are taken to have one mean free path λ, which isn't calculated. Correlations that make electrons heavier are left out.", "These are the figures of the magnetic order that is given, and can change much with that order.", "The remaining notes are on the crystal's structure and ground state.", "r²SCAN puts the magnetic metals Cr, Fe and Co too low in energy beside many of their compounds, so one that has been made can seem unstable, most of all where that element is among its competing phases.", "r²SCAN can give a metal moments that are too large, or that the real one lacks, and can choose the wrong order."], "values": {"plasma_frequency_eV": 4.21, "rms_fermi_velocity_1e5_m_per_s": 5.14, "resistivity_times_mean_free_path_1e-16_ohm_m2": 14.9, "spin_polarisation_of_current_percent": 51}, "structure": {"cell": {"a": 6.481}, "sites": [["Zr", "8c", 0.25, 0.25, 0.25], ["Co", "4a", 0, 0, 0], ["Ru", "4b", 0.5, 0.5, 0.5]], "relaxed_in": "r²SCAN", "starting_structure": "a calculated one from the Alexandria database"}, "ground_state": {"method": "r²SCAN", "program": "dft", "energy_above_hull_meV_per_atom": 25, "magnetic_order": "ferromagnetic"}, "notes_on_the_results": {"notes": ["The mean plasma frequency is 3.66 eV for the majority spin and 2.09 eV for the minority spin, which add in squares. In these sums the two spins have 0.34 and 0.10 states per eV and atom, with root-mean-square velocities of 5.04 and 5.46 × 10⁵ m/s. With one relaxation time, the current's spin polarisation is 51%, in favour of the majority spin."]}, "run_times": {"this_property": ["r²SCAN single point with band energies, 3 runs (4 atoms, 15×15×15 k-mesh, spin-polarised): from 20 s (bands at 47 k-points) to 27 s (bands at 256 k-points) on 4 vCPUs (Intel Xeon), summing to 73 s.", "r²SCAN single point with band energies, 24 runs (4 atoms, 15×15×15 k-mesh, spin-polarised): from 9 s (bands at 320 k-points) to 34 s (bands at 1,122 k-points) on 16 vCPUs, summing to 7.5 min.", "BoltzTraP2, band interpolation and Boltzmann transport, 5 runs (4 atoms, 6 bands): from 11 s (47 irreducible k-points) to 43 s (1,661 irreducible k-points) on 4 vCPUs, summing to 92 s.", "BoltzTraP2, band interpolation and Boltzmann transport, 2 runs (4 atoms, 6 bands): 3.5 min (4,495 irreducible k-points) and 30 min (12,341 irreducible k-points) on 32 vCPUs.", "Together these used 20 vCPU-hours."]}}